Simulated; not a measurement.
{"material": "amorphous Sn₄₁Al₂₆In₁₈Zn₁₅ oxide", "nominal_atomic_percent": {"Al": 9.89, "In": 6.84, "O": 61.98, "Sn": 15.59, "Zn": 5.7}, "how_its_cells_were_made": "The learned potential PET-MAD-S 1.6 cooled 6 melts of about 100 atoms (starting temperature 3400 to 3900 K) at 75 to 87 K/ps, with its pressure corrected to DFT's, to 45% of their starting temperature, and then to 300 K in a few ps. VASP, in r²SCAN+rVV10 without spin, then relaxed each glass's atoms and volume at 0 K. Springs kept the hot anions from pairing. So fast a quench leaves more disorder than a real glass has, and the composition may really crystallise or unmix.", "cell": "Number 2 of 6. One cell's values scatter about the glass's.", "atoms_in_the_cell": {"Al": 10, "In": 8, "O": 62, "Sn": 15, "Zn": 5}, "structure": {"method": "A learned potential's quench, last relaxed in r²SCAN+rVV10 by our DFT code.", "cubic_cell_side_angstrom": 10.739, "positions_angstrom": {"Al": [[1.65, 6.71, 1.09], [0.14, 0.93, 6.31], [6.9, 3.16, 6.59], [5.92, 9.68, 0.95], [10.5, 0.98, 1.63], [1.04, 6.45, 8.52], [5.74, 2.13, 1.1], [10.23, 9.24, 0.7], [9.85, 6.45, 0.25], [6.72, 7.34, 3.05]], "In": [[7.66, 1.22, 9.45], [5.23, 3.47, 9.53], [2.39, 2.61, 1.13], [4.25, 7.38, 9.33], [2.62, 0.72, 4.24], [5.05, 3.29, 4.08], [4.24, 5.42, 1.66], [6.98, 10.46, 6.69]], "O": [[10.65, 6.62, 1.82], [6.15, 8.01, 10.51], [9.07, 5.99, 5.49], [10.15, 0.51, 4.74], [2.72, 6.19, 8.22], [0.69, 6.26, 10.23], [5.67, 0.58, 1.87], [8.6, 5.23, 0.26], [1.59, 1.7, 5.71], [7.84, 4.23, 7.65], [6.21, 6.06, 1.95], [7.36, 10.32, 0.1], [10.59, 8.18, 4.59], [1.17, 8.65, 0.57], [2.66, 4.1, 5.82], [1.07, 3.02, 8.35], [5.49, 9.64, 5.53], [3.62, 0.9, 7.5], [5.37, 1.44, 10.02], [3.35, 6.8, 0.38], [8.45, 7.77, 3.15], [6.76, 1.71, 7.48], [2.07, 4.92, 1.76], [0.42, 2.41, 0.64], [5.59, 4.25, 5.98], [8.46, 10.36, 8.29], [9.17, 8.07, 10.65], [1.09, 6.04, 4.4], [9.79, 2.37, 6.42], [9.45, 2.33, 9.25], [1.96, 9.7, 5.44], [7.63, 3.16, 4.98], [9.84, 10.05, 2.25], [6.08, 8.89, 2.54], [5.85, 9.75, 8.46], [4.2, 9.74, 0.35], [8.12, 7.34, 8.2], [8.5, 9.02, 5.94], [2.88, 2.6, 3.18], [9.15, 2.07, 2.35], [3.42, 7.1, 5.58], [3.12, 9.06, 8.72], [4.74, 1.38, 4.7], [0.58, 0.24, 7.85], [0.14, 3.6, 3.89], [3.98, 5.01, 3.68], [10.27, 0.12, 0.0], [1.51, 0.47, 2.19], [6.37, 3.16, 2.46], [5.28, 6.74, 7.45], [7.56, 0.2, 4.31], [0.51, 7.92, 7.6], [6.32, 6.75, 4.62], [2.51, 1.13, 10.15], [4.36, 3.36, 0.76], [8.58, 4.91, 3.16], [2.35, 7.77, 2.6], [5.75, 5.42, 9.67], [7.17, 2.8, 0.13], [3.95, 3.8, 8.03], [3.69, 9.98, 3.26], [10.44, 5.55, 7.79]], "Sn": [[5.64, 10.56, 3.76], [9.82, 3.72, 7.89], [1.93, 7.91, 4.56], [4.12, 0.0, 9.19], [3.88, 5.45, 6.71], [8.15, 3.74, 1.63], [9.08, 9.57, 4.05], [2.65, 2.56, 7.18], [9.52, 7.48, 6.73], [9.92, 6.36, 3.66], [0.55, 1.38, 9.55], [2.0, 4.34, 3.82], [2.63, 9.57, 1.59], [9.38, 2.42, 4.36], [7.59, 8.92, 9.38]], "Zn": [[1.83, 9.46, 7.39], [6.92, 6.27, 0.21], [5.25, 7.83, 5.79], [6.89, 5.85, 8.08], [7.36, 5.2, 4.83]]}}, "density": {"method": "The volume that VASP's r²SCAN+rVV10 gave after the learned potential's quench.", "known_error": "It was 4% from the measured density (root mean square) in 45 oxide glasses and dense films.", "g_per_cm3": 5.75}, "thermal_conductivity": {"method": "Calculated by the harmonic theory of Allen and Feldman, in r²SCAN+rVV10 without spin, by our plane-wave PAW DFT code. That relaxed the cell's atoms again at its volume, to 0.003 eV/Å, and found its force constants by perturbation theory, at 500 eV and Γ. They were interpolated to 4×4×4 wavevectors, with the long-ranged forces of the Born charges. A mode's diffusivity sums its couplings to the others by the heat flux, and we gave that sum's delta function a Gaussian's standard deviation of 1.2 meV, which is four spacings of the lower half of the modes. The modes have Bose–Einstein statistics, and the structure is frozen at every temperature. Anharmonicity, the long free paths of sound waves, any electrons' heat and a film's interfaces are left out.", "known_error": "It usually reads low, and it failed its check on films. For about 55 bulk oxide glasses at room temperature, it gave a median 0.8 of the measured value, and 0.65 to 1.1 for eight in ten. About a quarter of those were measured as diffusivities, which we multiplied by our own heat capacities. For 19 oxide and nitride films the median was 0.8 too, but that range was 0.5 to 1.6, and it predicted the changes between one laboratory's films no better than assuming none. In–Zn and In–Ga–Zn oxides read 0.45 to 0.75, and no oxide of Hf or Zr could be checked. Other temperatures are nearly unchecked, and the cold values can be much lower still, as Si₃N₄'s was at 100 K.", "at_300_k_w_per_m_k": 0.756, "along_x_y_and_z_at_300_k_w_per_m_k": [0.737, 0.774, 0.756], "by_temperature_w_per_m_k": {"100 K": 0.403, "150 K": 0.54, "200 K": 0.637, "250 K": 0.706, "300 K": 0.756, "400 K": 0.818, "500 K": 0.853, "600 K": 0.874}}, "dielectric_response": {"method": "Perturbation theory in r²SCAN+rVV10 by our DFT code, on a shifted 2×2×2 mesh, with the ions' part from the harmonic modes at Γ. One soft mode can dominate that part in a cell.", "known_error": "These weren't themselves checked against measurements. In 356 oxide cells both constants were a median 2% above those of a method in VASP, whose static constant erred by about 25% against measured oxides. That one was 1.6 to 1.8 times too high for five of nine films with much La or Zr, and only 0.4 to 0.6 of the four highest measured constants, those of Nb₂O₅, SrTa₂O₆, LaLuO₃ and a bismuth borate.", "electronic_dielectric_constant": 3.86, "static_dielectric_constant": 13.4, "mean_born_charges_e": {"Al": 2.85, "In": 3.24, "O": -2.02, "Sn": 4.01, "Zn": 2.11}}, "run_times": ["r²SCAN+rVV10 relaxation, perturbation theory with a field and Allen–Feldman sums in our DFT code (100 atoms): 626 s on 16 vCPUs (AMD EPYC)."]}